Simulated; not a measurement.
{"formula": "NaLi2NpCl6", "space_group": "R3", "property": "relaxed structure and formation energy", "method": {"name": "r²SCAN+U (U = 1 eV on Np)", "program": "dft", "known_error": "On 18 oxides and halides of Np and Pu in our tests, each left out of the fit of its elements' energies, it missed measured formation enthalpies by 0.04 eV per atom on average, but, partly against estimated enthalpies, it put some halides 0.05 to 0.27 too low."}, "notes": ["A learned potential took the relaxation's first steps, and DFT finished it. No distortion of lower symmetry was looked for, except any that an order of spins or orbitals brings, so the crystal may be unstable against one.", "The values with spin–orbit coupling rest on a further run, with no atom moved and the spins started along c. All the others leave it out.", "The hull is built from a list of measured and predicted phases of these elements, in the same method. Most of those were relaxed by a learned potential and then loosely by DFT, which in a few left the potential's cell as it was.", "The energies of the metals with a U, and of O₂, F₂ and Cl₂, each have a shift that is fitted to measured formation enthalpies.", "In our tests on halides, partly against estimated enthalpies, the method favoured trivalent Np too much, by up to 0.25 eV per atom, which bears on the energy above the hull.", "A label such as Li1 counts that element's sites, in the structure's order.", "The formation energy is relative to bcc Na, bcc Li, Np's fitted energy and Cl₂'s fitted energy.", "Our list of phases has no other structure of this formula, so none was compared.", "The moments on neptunium are the spins alone, without the orbital moment, which opposes the spin and is usually as large or larger. The real moments on neptunium, and their order, may be quite different, or they may vanish.", "Neptunium has no stable isotope, so this crystal is radioactive.", "The formation energy isn't corrected for spin–orbit coupling.", "In our tests on NpO₂ and PuO₂, the gap in r²SCAN+U was 0.9 to 1.4 eV too narrow (against the measured gaps in McCleskey et al., J. Appl. Phys. 113, 013515, 2013).", "r²SCAN+U can choose the wrong magnetic order, or give one to a crystal that really has none."], "caution": "Some of these results are doubtful; see the notes after them.", "structure": {"cell": {"a": 6.716, "c": 18.298}, "sites": [["Na", "3a", 0, 0, 0], ["Li", "3a", 0, 0, 0.2057], ["Li", "3a", 0, 0, 0.7029], ["Np", "3a", 0, 0, 0.5034], ["Cl", "9b", 0.0397, 0.3415, 0.7723], ["Cl", "9b", 0.0486, 0.7045, 0.2726]], "relaxed_in": "r²SCAN+U (U = 1 eV on Np)", "before_relaxation": {"source": "a calculated one from the Alexandria database", "space_group": "R3", "cell": {"a": 6.762, "c": 18.563}, "sites": [["Na", "3a", 0, 0, 0], ["Li", "3a", 0, 0, 0.205], ["Li", "3a", 0, 0, 0.7045], ["Np", "3a", 0, 0, 0.5058], ["Cl", "9b", 0.0312, 0.3415, 0.7719], ["Cl", "9b", 0.0499, 0.7044, 0.2714]]}}, "values": {"formation_energy_eV_per_atom": -2.179, "energy_above_hull_meV_per_atom": 46, "band_gap_eV": 2.88, "gap_is_direct": true, "least_direct_gap_eV": 2.88, "density_g_per_cm3": 3.39, "volume_Å3_per_atom": 23.82, "magnetic_order": "ferromagnetic", "kind_of_order_is_decided_in_this_method": false, "net_moment_μB_per_formula_unit": 4.0, "band_gap_with_spin_orbit_eV": 2.82, "dimensions_of_bonding": 3, "is_polar": true, "nearest_neighbours_Å": {"Li–Cl": 2.49, "Np–Cl": 2.74, "Na–Cl": 2.76}, "neighbours": {"Na": "6 Cl (3 at 2.76 and 3 at 2.84 Å) [NaCl₆ octahedron, angles 79 to 105°]", "Li1": "6 Cl (3 at 2.49 and 3 at 2.78 Å) [LiCl₆ octahedron, uneven bonds, angles 81 to 98°]", "Li2": "6 Cl (3 at 2.52 and 3 at 2.71 Å) [LiCl₆ octahedron, angles 82 to 97°]", "Np": "6 Cl (3 at 2.74 and 3 at 2.78 Å) [NpCl₆ octahedron, angles 79 to 103°]", "Cl1": "2 Li at 2.52 and 2.78 Å, 1 Np at 2.74 Å and 1 Na at 2.84 Å", "Cl2": "2 Li at 2.49 and 2.71 Å, 1 Na at 2.76 Å and 1 Np at 2.78 Å"}, "shortest_distances_of_other_pairs_Å": {"Li–Np": 3.65, "Na–Li": 3.76}, "lowest_mixture_of_other_formulas": [{"formula": "LiCl", "space_group": "Fm-3m", "share_of_atoms": 0.4, "formation_energy_eV_per_atom": -2.059, "structure_is_from": "the Materials Project"}, {"formula": "NpCl3", "space_group": "P6_3/m", "share_of_atoms": 0.4, "formation_energy_eV_per_atom": -2.461, "structure_is_from": "the Materials Project"}, {"formula": "NaCl", "space_group": "Fm-3m", "share_of_atoms": 0.2, "formation_energy_eV_per_atom": -2.086, "structure_is_from": "the Materials Project"}], "energy_above_that_mixture_meV_per_atom": 46}, "notes_on_the_results": {"notes": ["The lowest orders that were compared lie within 1 meV per magnetic atom of each other, so in this method the crystal would order only below about 10 K, if at all, unless other pairs of spins couple more strongly.", "Through its 6 Cl, Na shares a face with 1 Li, edges with 3 Li, and corners with 3 Li and 6 Np. Through its 6 Cl, Li1 shares a face with 1 Na, edges with 3 Np, and corners with 3 Na and 6 Li (Li–Cl–Li 139 to 141°). Through its 6 Cl, Li2 shares a face with 1 Np, edges with 3 Na, and corners with 6 Li (Li–Cl–Li 139 to 141°) and 3 Np. Through its 6 Cl, Np shares a face with 1 Li, edges with 3 Li, and corners with 6 Na and 3 Li.", "The magnetic order is undecided, since the lowest states are too close to rank with confidence.", "Occupations of the f shells' natural orbitals, out of 1 for each spin, with U = 1 eV on Np: Np, majority 1.00 × 3, 0.99, 0.04 × 2, 0.01 and minority 0.03 × 3, 0.01 × 3, 0.00. These 5f orbitals are found without spin–orbit coupling, which would mix them, so the real states are combinations of them.", "The electrons with a U may settle in several states, and this is the lowest that a search found in this cell.", "The band gap is direct, at a point near k = (0.17, 0, 0). Both edges of the gap belong to the majority spin. The valence bands are as high at Γ, to within 0.01 eV. The conduction bands are as low at the zone-boundary point k = (0, 0.5, 1), to within 0.01 eV. Here k is in the reciprocal axes of the conventional cell."]}, "run_times": {"relaxation_and_ground_state": ["The learned potential PET-OMat, first guess at the structure, which DFT may not use (10 atoms): 9 s on 4 vCPUs (AMD EPYC).", "r²SCAN+U single point, 7 runs (spin-polarised): from 18 s (10 atoms, 25 k-points, light settings) to 90 s (10 atoms, 50 k-points) on 4 vCPUs (Intel Xeon), summing to 4.5 min.", "r²SCAN+U single point, 5 runs (spin-polarised): from 28 s (20 atoms, 32 k-points, light settings) to 2.2 min (20 atoms, 100 k-points) on 16 vCPUs (Intel Xeon), summing to 4.6 min.", "r²SCAN+U search for the lowest filling of the orbitals, 2 runs (10 atoms, 16 k-points, spin-polarised, light settings): 20 s each on 4 vCPUs (Intel Xeon).", "r²SCAN+U relaxation (10 atoms, 50 k-points, spin-polarised, 9 steps): 76 s on 16 vCPUs (Intel Xeon).", "r²SCAN+U single point with band energies, 2 runs (10 atoms, 200 k-points, spin-polarised): 36 s (bands at 40 k-points) and 37 s (bands at 26 k-points) on 16 vCPUs (Intel Xeon).", "r²SCAN+U single point with band energies (10 atoms, 3×3×3 k-mesh, bands at 15 k-points, spin-polarised): 52 s on 4 vCPUs (Intel Xeon).", "r²SCAN+U+SOC single point with band energies (10 atoms, 3×3×3 k-mesh, bands at 15 k-points): 56 s on 16 vCPUs (Intel Xeon).", "Together these used 2.5 vCPU-hours."]}}